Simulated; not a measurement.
{"material": "amorphous Ti₅₆Ta₄₄ oxide", "family": "optical oxide films and glasses", "design": {"base": "Ta", "second": "Ti", "second_percent": 56, "third": null, "third_percent": 0, "fourth": null, "fourth_percent": 0}, "nominal_atomic_percent": {"O": 68.94, "Ta": 13.66, "Ti": 17.39}, "method": "One cell of this glass, which learned potentials quenched from the melt and DFT then relaxed. One cell's values scatter about the glass's. Springs kept the hot anions from pairing. So fast a quench leaves more disorder than a real glass has, and the composition may really crystallise or unmix. VASP then calculated the cells in r²SCAN+rVV10 at one k-point, without spin. A cell counts as relaxed if no force is over 0.15 eV/Å. A learned potential proposes how the ions follow a strain or a field, and directions in which it slides are pinned. That can leave one cell's modulus a fifth too high. The moduli are Voigt's averages, an upper bound. Neighbours are counted within 1.32 times the cation's usual distance to its three nearest anions, and their means are over the cations. The mean bond length averages each kind of bond's median. The formation energy is from the elements' crystals and molecules, whose runs had their own cutoff and k-meshes, with no correction. The electrons' responses are plain r²SCAN's. The spectrum is of independent electrons on a finer mesh, with the empty bands raised by HSE06's shift. Tauc's line is fitted where α is 30,000 to 200,000 per cm, and no gap is given where it ends well below the cells' lowest transitions. The index is at 633 nm, from ε∞ in a finite field, with that spectrum's dispersion.", "check_against_measurements": {"summary": "Against measurements on dense films and bulk glasses of oxides and oxynitrides, this method's mean error, and its root-mean-square error in a change, were: density 1% low and 5% (45 cases); Young's modulus 18% low and 21% (29 cases); index 1% high and 3% (34 cases); dielectric constant κ 3% low and 37% (76 cases); Tauc gap 13% low and 23% (31 cases, and 1 with no value). Over amorphous materials of all sorts, they were 1% high and 2% for 50 bond lengths, and 1% high and 13% for 53 coordination numbers. No formation energy or thermal conductivity was compared.", "properties": {"density": {"bar": "met", "least_change_taken_as_resolved": "12%"}, "Young's modulus": {"bar": "missed, with an error in a change of 21% (23% among films), against a bar of 11% and 64% for predicting no change", "least_change_taken_as_resolved": "26%"}, "refractive index": {"bar": "missed, with an error in a change of 4.1% among films, against a bar of 3.5% and 19% for predicting no change", "least_change_taken_as_resolved": "7%"}, "dielectric constant κ": {"bar": "missed, with an error in a change of 37% (45% among films), against a bar of 15% and 90% for predicting no change", "least_change_taken_as_resolved": "57%"}, "Tauc gap": {"bar": "missed, with an error in a change of 23%, against a bar of 9% and 39% for predicting no change", "least_change_taken_as_resolved": "26%"}, "mean bond length": {"bar": "missed, with an error in a change of 2.7% among films, against a bar of 2% and 22% for predicting no change", "least_change_taken_as_resolved": "4%"}, "mean coordination number": {"bar": "missed, with an error in a change of 13% (15% among films), against a bar of 10% and 69% for predicting no change", "least_change_taken_as_resolved": "17%"}}}, "atoms_in_the_cell": {"O": 69, "Ta": 14, "Ti": 17}, "density_g_per_cm3": 6.066, "youngs_modulus_gpa": 96.199, "mean_coordination": 5.774, "mean_bond_length_angstrom": 1.964, "formation_energy_ev_per_atom": -3.162, "static_dielectric_constant": 25.593, "refractive_index": 2.3, "tauc_gap_ev": 4.15, "bulk_modulus_gpa": 94.623, "shear_modulus_gpa": 36.15, "electronic_dielectric_constant": 5.017, "hse06_gap_between_levels_at_gamma_ev": 4.179, "failures": [], "structure_from_the_learned_potential": {"cubic_cell_side_angstrom": 10.706, "positions_angstrom": {"O": [[9.324, 0.007, 7.667], [2.769, 5.295, 6.401], [8.485, 7.668, 1.007], [0.3, 9.514, 6.349], [0.533, 1.954, 8.139], [1.539, 10.519, 8.702], [10.601, 5.917, 10.413], [7.384, 10.693, 0.604], [1.314, 7.127, 1.422], [8.738, 8.017, 9.143], [6.347, 0.957, 3.691], [0.448, 3.972, 6.741], [4.88, 0.361, 1.181], [1.362, 9.525, 2.336], [3.759, 8.526, 2.334], [6.111, 8.438, 10.627], [8.138, 2.063, 9.798], [4.522, 10.208, 8.49], [5.982, 6.699, 2.095], [7.672, 5.274, 0.467], [5.224, 2.932, 4.918], [6.483, 1.537, 7.24], [8.818, 2.568, 7.132], [5.162, 4.351, 7.754], [4.004, 2.775, 2.477], [2.185, 0.536, 6.081], [8.592, 3.255, 4.141], [1.935, 8.681, 4.678], [0.962, 6.526, 4.126], [9.723, 8.266, 3.818], [2.845, 8.491, 7.218], [3.467, 6.27, 3.424], [1.993, 4.496, 1.278], [3.717, 9.367, 10.571], [3.378, 0.125, 3.52], [2.589, 2.66, 9.979], [0.858, 6.645, 6.664], [1.912, 7.563, 9.362], [3.674, 2.543, 7.295], [9.053, 5.13, 8.662], [6.569, 7.9, 7.146], [7.477, 4.944, 6.421], [9.689, 5.341, 5.352], [4.832, 0.034, 5.841], [2.003, 0.408, 0.572], [9.42, 3.19, 1.635], [9.159, 7.779, 6.456], [7.046, 9.067, 3.166], [5.097, 1.767, 9.427], [0.507, 3.879, 3.733], [7.544, 9.988, 5.809], [2.591, 5.089, 9.116], [7.222, 10.166, 8.921], [5.13, 5.711, 5.474], [7.16, 6.81, 4.415], [3.787, 6.626, 0.315], [2.709, 3.797, 4.602], [1.152, 1.791, 2.562], [7.003, 2.55, 1.58], [4.875, 8.569, 4.676], [5.072, 4.486, 10.557], [10.48, 1.474, 0.106], [8.739, 5.694, 2.901], [4.386, 6.751, 8.103], [9.933, 9.751, 0.403], [10.458, 1.448, 5.153], [6.683, 6.275, 9.252], [9.49, 0.795, 2.459], [6.529, 4.349, 3.287]], "Ta": [[0.381, 0.693, 6.749], [4.19, 3.414, 9.308], [8.229, 7.626, 2.929], [1.118, 4.963, 5.3], [9.273, 4.331, 7.044], [2.154, 7.725, 2.94], [5.588, 6.42, 0.233], [8.047, 8.963, 7.369], [4.229, 3.989, 6.019], [5.479, 10.22, 10.286], [5.167, 6.901, 3.92], [1.804, 5.975, 10.652], [0.103, 7.933, 5.463], [2.204, 3.308, 2.708]], "Ti": [[8.859, 6.29, 10.065], [5.976, 6.184, 7.584], [6.27, 10.102, 4.553], [2.782, 9.259, 8.878], [7.972, 4.222, 1.91], [8.509, 1.597, 0.826], [4.825, 1.03, 7.421], [2.578, 6.698, 7.754], [1.252, 1.433, 9.76], [3.187, 10.088, 5.108], [3.301, 10.24, 1.684], [8.022, 1.275, 8.2], [8.324, 9.214, 10.612], [7.906, 5.001, 4.592], [0.346, 0.104, 1.502], [5.744, 2.563, 3.095], [10.013, 2.305, 3.539]]}}, "structure_relaxed_by_dft": {"cubic_cell_side_angstrom": 10.681, "positions_angstrom": {"O": [[9.284, 0.008, 7.7], [2.767, 5.294, 6.396], [8.448, 7.679, 0.964], [0.207, 9.468, 6.304], [0.534, 1.951, 8.168], [1.477, 10.464, 8.734], [10.568, 5.919, 10.412], [7.371, 10.629, 0.638], [1.352, 7.114, 1.418], [8.756, 8.046, 9.077], [6.358, 0.886, 3.64], [0.449, 3.92, 6.664], [4.888, 0.363, 1.193], [1.429, 9.469, 2.315], [3.881, 8.451, 2.434], [6.088, 8.412, 10.546], [8.168, 2.028, 9.842], [4.468, 10.215, 8.488], [5.998, 6.602, 1.982], [7.691, 5.258, 0.357], [5.241, 2.92, 4.871], [6.461, 1.555, 7.238], [8.812, 2.562, 7.173], [5.173, 4.408, 7.695], [4.002, 2.741, 2.441], [2.219, 0.485, 6.18], [8.624, 3.198, 4.35], [1.876, 8.662, 4.674], [0.938, 6.516, 4.075], [9.579, 8.246, 3.783], [2.81, 8.495, 7.207], [3.498, 6.266, 3.445], [1.978, 4.473, 1.276], [3.704, 9.324, 10.579], [3.394, 0.082, 3.563], [2.587, 2.667, 9.973], [0.856, 6.634, 6.637], [1.888, 7.535, 9.337], [3.687, 2.608, 7.273], [9.129, 5.184, 8.55], [6.509, 7.995, 7.129], [7.454, 4.944, 6.371], [9.684, 5.386, 5.294], [4.84, 0.104, 5.827], [2.049, 0.417, 0.615], [9.359, 3.176, 1.74], [9.073, 7.692, 6.426], [6.672, 8.797, 3.201], [5.078, 1.785, 9.407], [0.517, 3.845, 3.734], [7.584, 9.984, 5.732], [2.584, 5.072, 9.07], [7.181, 10.168, 8.903], [5.105, 5.779, 5.419], [7.081, 6.715, 4.36], [3.752, 6.6, 0.299], [2.743, 3.825, 4.565], [1.16, 1.735, 2.617], [6.965, 2.516, 1.529], [4.749, 8.598, 4.866], [5.082, 4.503, 10.455], [10.501, 1.518, 0.204], [8.682, 5.671, 2.839], [4.375, 6.794, 8.161], [9.934, 9.786, 0.401], [10.49, 1.411, 5.186], [6.726, 6.277, 9.143], [9.48, 0.764, 2.506], [6.581, 4.249, 3.243]], "Ta": [[0.399, 0.652, 6.792], [4.16, 3.428, 9.223], [8.129, 7.547, 2.863], [1.141, 4.951, 5.279], [9.249, 4.324, 6.964], [2.175, 7.676, 2.964], [5.568, 6.415, 0.124], [8.057, 8.973, 7.331], [4.297, 4.083, 5.938], [5.469, 10.199, 10.248], [5.173, 7.116, 3.788], [1.816, 5.948, 10.637], [0.023, 7.87, 5.417], [2.209, 3.275, 2.703]], "Ti": [[8.859, 6.299, 9.97], [5.936, 6.257, 7.509], [6.199, 10.077, 4.608], [2.754, 9.235, 8.888], [7.892, 4.207, 1.802], [8.508, 1.553, 0.893], [4.788, 1.072, 7.405], [2.558, 6.694, 7.729], [1.251, 1.449, 9.78], [3.185, 9.999, 5.155], [3.347, 10.203, 1.714], [7.988, 1.294, 8.223], [8.348, 9.225, 10.554], [7.876, 4.941, 4.553], [0.393, 0.114, 1.552], [5.73, 2.494, 3.073], [10.004, 2.287, 3.604]]}}, "run_times": ["melt and quench on the learned potential PET-MAD-S 1.6 (with VASP's single points, to correct its pressure), 6 runs (100 to 103 atoms): 5,602 to 8,747 s each on 4 vCPUs (AMD EPYC).", "r²SCAN+rVV10 relaxation in VASP, 6 runs (100 to 103 atoms): 804 to 8,308 s each on 16 vCPUs (AMD EPYC, Intel Xeon).", "r²SCAN response to a field in VASP, 4 runs (100 to 103 atoms): 965 to 2,512 s each on 16 vCPUs (AMD EPYC, Intel Xeon).", "r²SCAN+rVV10 force constants in VASP, 4 runs (100 to 103 atoms): 525 to 938 s each on 16 vCPUs (AMD EPYC, Intel Xeon).", "r²SCAN+rVV10 elastic constants in VASP, 5 runs (100 to 103 atoms): 975 to 1,702 s each on 16 vCPUs (AMD EPYC).", "HSE06 levels in VASP, 4 runs (100 to 103 atoms): 255 to 347 s each on 16 vCPUs (AMD EPYC).", "r²SCAN optical spectrum in VASP, 4 runs (100 to 103 atoms): 924 to 1,080 s each on 16 vCPUs (AMD EPYC).", "r²SCAN+rVV10 elastic constants in VASP, with no result: 1,097 s on 16 vCPUs (AMD EPYC)."]}